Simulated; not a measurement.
{"formula": "Tl3Sc3HfTe8", "space_group": "R-3m", "property": "electric field gradients and quadrupole couplings", "method": {"name": "r²SCAN+rVV10", "program": "dft", "known_error": "In our tests on 74 crystals, 83 quadrupole couplings of various elements lay typically 10% from the measured ones, and within 25% four times in five, though small ones can be far off."}, "notes": ["The gradients are for atoms at rest. Vzz is the tensor's principal value of largest size. A coupling is the size of eQVzz/h, for the isotope's tabulated quadrupole moment Q (Stone, IAEA, INDC(NDS)-0833, 2021). A site's number counts its element's sites in the structure's order.", "Spin–orbit coupling is left out, which can move the gradients at and beside Tl, Hf and Te. In our tests it moved some heavy elements' by next to nothing, and Bi's in Bi₂Se₃ by over half.", "We haven't compared a gradient at Tl with measurement, so the known error doesn't cover it.", "The remaining notes are on the crystal's structure and ground state.", "With spin–orbit coupling a gap in r²SCAN+rVV10 is usually too narrow, so it needn't be nearer the real one than the gap without."], "caution": "The crystal's structure or ground state is in some doubt; see the notes after the results.", "values": {"sites": {"Tl": {"Vzz_1e21_V_per_m2": -5.55, "asymmetry": 0.0}, "Sc": {"Vzz_1e21_V_per_m2": -0.72, "asymmetry": 0.55, "Vzz_axis": "at 49° to its shortest bond (to Te)", "isotope": "45Sc", "quadrupole_coupling_size_MHz": 3.85, "highest_NQR_line_MHz": 0.799}, "Hf": {"Vzz_1e21_V_per_m2": -4.31, "asymmetry": 0.0, "isotope": "177Hf", "quadrupole_coupling_size_MHz": 351, "highest_NQR_line_MHz": 75.3}, "Te1": {"Vzz_1e21_V_per_m2": 4.61, "asymmetry": 0.0}, "Te2": {"Vzz_1e21_V_per_m2": 3.45, "asymmetry": 0.26}}}, "structure": {"cell": {"a": 8.326, "c": 24.345}, "sites": [["Tl", "9d", 0.5, 0, 0.5], ["Sc", "9e", 0.5, 0, 0], ["Hf", "3a", 0, 0, 0], ["Te", "6c", 0, 0, 0.2651], ["Te", "18h", 0.1658, 0.8342, 0.0685]], "relaxed_in": "r²SCAN+rVV10", "starting_structure": "a calculated one from the Alexandria database"}, "ground_state": {"method": "r²SCAN+rVV10", "program": "dft", "energy_above_hull_meV_per_atom": 11, "magnetic_order": "none"}, "notes_on_the_results": {"notes": ["The remaining notes are on the crystal's structure and ground state.", "In r²SCAN+rVV10, a gap as narrow as this crystal's is often half the real one, or less."]}, "run_times": {"this_property": ["r²SCAN+rVV10 single point with electric field gradients (15 atoms, 108 k-points): 50 s on 4 vCPUs (Intel Xeon)."]}}